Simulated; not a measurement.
{"formula": "Rb2UI2Cl4", "space_group": "I4/mmm", "property": "orbital make-up of the electronic states", "method": {"name": "r²SCAN+U (U = 1 eV on uranium), with Löwdin's projections of the states", "program": "dft", "known_error": "We haven't tested it with a U on an f shell, and without a U another choice of orbitals often changes a share by 10 to 60% of itself, and typically moves a centre by 0.1 eV, or by 0.3 for an early metal's d and 0.7 for a metal's p."}, "notes": ["The DFT code projects the states on free atoms' orbitals, made orthogonal by Löwdin's method, and our own script averages over energy, so counts and shares are approximate.", "A shell's centre is the mean energy of the middle 80% of its filled states, over all its element's atoms, and its marks are the means around their 10% and 90% points. Its count includes its share of the bonds, so a formally empty shell has one too.", "Energies are from the valence-band top, and states are counted down to −12 eV, or −17 for Rb 4p, U 6d, I 5p and Cl 3p. A shell may have gaps between its marks, so its centre is a mean and needn't be a level. Weight in a distant band can pull a mark far out, and the centre too.", "The U lowers the filled states of the shell that it acts on and raises the empty ones, so these figures depend on its size.", "In reality the 5f states of U are much changed by spin–orbit coupling and by correlation, which are left out, so their figures are only a rough guide.", "The shares of the highest filled and the lowest empty state are means over any states that are degenerate with them. Those within 0.3 eV can differ, since a flatter band nearby can outweigh that state.", "The rest of the states lies in shells that aren't named, such as most elements' outer s, or in no orbital, as between the atoms. Most metals' empty p shells aren't projected on, so their neighbours' counts and shares take in part of that weight.", "The d shell of U is wide enough to take in part of the neighbours' states, so its weight in the filled states can be too high.", "These states are calculated without spin–orbit coupling, which would split I 5p and Rb 4p.", "The remaining notes are on the crystal's structure and ground state.", "The ground state's moments on uranium are the spins alone, without the orbital moments that spin–orbit coupling brings. The real moments on uranium, and their order, may be quite different, or they may vanish.", "In our tests on UO₂, CeO₂ and CeF₃, the gap in r²SCAN+U was about 1 to 3 eV too narrow (against the measured gaps in Chen and Kaltsoyannis, J. Phys. Chem. C 126, 11426, 2022; Lukens et al., Chemical Science, 2023; and Itoh et al., Journal of Luminescence, 2009).", "With spin–orbit coupling a gap in r²SCAN+U is usually too narrow, so it needn't be nearer the real one than the gap without.", "r²SCAN+U can choose the wrong magnetic order, or give one to a crystal that really has none."], "caution": "The crystal's structure or ground state is in some doubt; see the notes after the results.", "values": {"filled_shells": {"Rb 4p": {"electrons_per_atom": 6.0, "centre_eV": -10.26, "lower_mark_eV": -10.3, "upper_mark_eV": -10.2}, "U 6d": {"electrons_per_atom": 2.3, "centre_eV": null, "lower_mark_eV": null, "upper_mark_eV": -1.8}, "U 5f": {"electrons_per_atom": 2.8, "centre_eV": -0.74, "lower_mark_eV": -2.3, "upper_mark_eV": 0.0}, "I 5p": {"electrons_per_atom": 5.4, "centre_eV": -1.17, "lower_mark_eV": -2.3, "upper_mark_eV": -0.7}, "Cl 3p": {"electrons_per_atom": 5.4, "centre_eV": -2.5, "lower_mark_eV": -3.4, "upper_mark_eV": -1.6}}, "shares_within_0.3_eV_of_the_valence_band_top_percent": {"U 5f": 75, "I 5p": 17, "Cl 3p": 7, "the rest": 1}, "shares_within_0.3_eV_of_the_conduction_band_bottom_percent": {"U 5f": 93, "Cl 3p": 6, "the rest": 1}, "shares_of_the_highest_filled_state_percent": {"U 5f": 68, "I 5p": 24, "Cl 3p": 8, "the rest": 1}, "shares_of_the_lowest_empty_state_percent": {"U 5f": 93, "Cl 3p": 6, "the rest": 1}, "other_spins_edge_below_the_valence_band_top_eV": 0.63, "other_spins_edge_above_the_conduction_band_bottom_eV": 0.92, "top_and_bottom_have_opposite_spins": false}, "structure": {"cell": {"a": 7.665, "c": 11.626}, "sites": [["Rb", "4d", 0, 0.5, 0.25], ["U", "2a", 0, 0, 0], ["I", "4e", 0, 0, 0.264], ["Cl", "8h", 0.2398, 0.2398, 0]], "relaxed_in": "r²SCAN+U (U = 1 eV on uranium)", "starting_structure": "a calculated one from the Alexandria database"}, "ground_state": {"method": "r²SCAN+U", "program": "dft", "energy_above_hull_meV_per_atom": 15, "magnetic_order": "ferromagnetic", "kind_of_order_is_decided_in_this_method": false}, "notes_on_the_results": {"notes": ["Part of U 6d lies far down, among the s bands, which pull its lower mark down to −14.5 eV, and can pull its centre too, which comes out at −4.54 eV, so neither is given as a value.", "The highest energy at which Rb 4p holds most of the states is −10.12 eV, and the next band begins 6.30 eV above that.", "The remaining notes are on the crystal's structure and ground state.", "The magnetic order is undecided, since the lowest states are too close to rank with confidence. The spins lie 7.7 Å or more apart and hardly couple, so they would be paramagnetic at all but the lowest temperatures.", "The electrons with a U may settle in several states, and this is the lowest that a search found in this cell."]}, "run_times": {"this_property": ["r²SCAN+U single point with density of states (9 atoms, 5×5×5 k-mesh, 10×10×10 k-mesh for the density of states, spin-polarised): 54 s on 16 vCPUs (Intel Xeon)."]}}